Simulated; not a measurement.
{"formula": "K2CuIn3Se6", "space_group": "C2/c", "property": "relaxed structure and ground state", "method": {"name": "PBE", "program": "VASP 6.6.1", "in_general": "The crystal is relaxed with density functional theory in VASP, a plane-wave PAW code, using PBE, a GGA functional, with spin. DFT starts from a learned potential's guess (PET-MAD or PET-OMat) where that lies near the starting structure, and from the starting structure too where the guess goes far. A few collinear magnetic orders are tried wherever a moment survives, and the relaxation keeps the starting symmetry unless such an order lowers it. All this is at 0 K, for perfectly ordered crystals, without zero-point energy, spin–orbit coupling, a Hubbard U or long-range dispersion forces. VASP gives the energies, forces and stresses, and our own optimiser moves the atoms and the cell, with the stress corrected for the finite cutoff."}, "values": {"volume_Å3_per_atom": 31.03, "density_g_per_cm3": 4.28, "formation_energy_eV_per_atom": -0.759, "band_gap_eV": 0.64, "least_direct_gap_eV": 0.64, "magnetic_order": "none"}, "structure": {"cell": {"a": 11.714, "b": 11.732, "c": 21.876, "beta": 97.84}, "sites": [["K", "8f", 0.0568, 0.165, 0.0803], ["K", "8f", 0.1432, 0.464, 0.4195], ["Cu", "8f", 0.2496, 0.1847, 0.7499], ["In", "4e", 0, 0.0626, 0.25], ["In", "4e", 0, 0.5671, 0.25], ["In", "8f", 0.0346, 0.1856, 0.8829], ["In", "8f", 0.2165, 0.4347, 0.6171], ["Se", "8f", 0.0599, 0.3224, 0.5427], ["Se", "8f", 0.1053, 0.4243, 0.1813], ["Se", "8f", 0.1241, 0.0588, 0.681], ["Se", "8f", 0.1398, 0.206, 0.3187], ["Se", "8f", 0.1602, 0.3121, 0.8186], ["Se", "8f", 0.1663, 0.0487, 0.9574]], "relaxed_in": "PBE", "starting_structure": "a measured one from the Crystallography Open Database", "before_relaxation": {"space_group": "C2/c", "cell": {"a": 11.445, "b": 11.495, "c": 21.263, "beta": 97.68}, "sites": [["K", "8f", 0.0791, 0.1844, 0.0826], ["K", "8f", 0.1632, 0.4406, 0.4174], ["Cu", "8f", 0.2488, 0.1874, 0.75], ["In", "4e", 0, 0.061, 0.25], ["In", "4e", 0, 0.5635, 0.25], ["In", "8f", 0.0342, 0.1876, 0.8851], ["In", "8f", 0.2164, 0.4371, 0.6147], ["Se", "8f", 0.0756, 0.309, 0.5404], ["Se", "8f", 0.1019, 0.4243, 0.1793], ["Se", "8f", 0.1211, 0.058, 0.6795], ["Se", "8f", 0.137, 0.2011, 0.3208], ["Se", "8f", 0.1568, 0.3178, 0.8204], ["Se", "8f", 0.1812, 0.0665, 0.9599]]}}, "measured": ["Measured at an unlisted temperature: a = 11.445 Å, b = 11.495 Å, c = 21.263 Å and β = 97.68° (Ma et al., Inorganic Chemistry, 2003; COD 4313155). The relaxed volume is 7.4% larger. In the measured cell, the relaxed fractional coordinates put the farthest atom 0.36 Å from its measured place. One K atom's nearest Cu in the measured crystal lies at 4.10 Å, and in the relaxed one those two lie 4.44 Å apart. Either the calculation or the measurement may be at fault, since published coordinates are often much less sure than the cell."], "notes_on_the_results": {"notes": ["Relaxed K₂CuIn₃Se₆: space group C2/c, 48 atoms in the primitive cell, 31.03 Å³ per atom, 4.28 g/cm³", "Neighbours: K1 and K2 have 7 Se at 3.39 to 3.76 Å. Cu has 4 Se (2 at 2.45 and 2 at 2.47 Å) [CuSe₄ tetrahedron, angles 105 to 118°]. In1 and In2 have 4 Se at 2.65 to 2.66 Å [InSe₄ tetrahedron, angles 102 to 115°]. In3 and In4 have 4 Se at 2.62 to 2.63 Å [InSe₄ tetrahedron, angles 104 to 116°]. Se1 and Se6 have 2 In at 2.63 Å (104° apart) and 3 K at 3.39 to 3.63 Å. Se2, Se3, Se4 and Se5 have 1 Cu at 2.45 to 2.47 Å, 2 In at 2.62 to 2.66 Å and 2 K at 3.43 to 3.76 Å.", "Formation energy: −0.759 eV per atom, from bcc K (space group Im-3m), fcc Cu (space group Fm-3m), tetragonal In (space group I4/mmm) and trigonal Se (space group P3_121).", "Magnetism: no moments survive from a start with parallel spins.", "Band gap (PBE): 0.64 eV, direct, at Γ."]}, "run_times": {"this_calculation": ["The learned potential PET-MAD, first guess at the structure, which DFT may not use (48 atoms): 8 s on 4 vCPUs (AMD EPYC).", "VASP, PBE single point, 3 runs (48 atoms): from 11 min (9 k-points, spin-polarised, light settings) to 36 min (32 k-points) on 32 vCPUs (AMD EPYC), summing to 60 min.", "The learned potential PET-OMat, finite-difference Hessian to precondition DFT's relaxation, 2 runs (48 atoms): 17 to 20 s each on 4 vCPUs (AMD EPYC).", "VASP, PBE relaxation, 2 runs (48 atoms): 59 min (9 k-points, 10 steps) and 2.3 h (16 k-points, 7 steps) on 32 vCPUs (AMD EPYC).", "VASP, PBE single point with band energies (48 atoms, 16 k-points, bands at 56 k-points): 97 min on 32 vCPUs (Intel Xeon).", "Together these used 189 vCPU-hours."]}}